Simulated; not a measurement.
{"formula": "Rb2MnP2S6", "space_group": "P2_1/c", "property": "infrared spectrum", "method": {"name": "r²SCAN+rVV10, from the harmonic vibrations at Γ and the Born charges, with those charges from Berry phases, and with the electronic permittivity in HSE06", "program": "dft", "known_error": "In our tests of r²SCAN on 200 measured infrared and Raman lines of 41 crystals, half of the frequencies were within 1.6% and nine in ten within 7%, soft ones worst, but no intensity was compared with a measurement; none of those tests was on a magnet."}, "notes": ["In our tests HSE06's electronic permittivity was 5% below the measured one in MnO, and 7 to 25% below PBEsol+U's in four oxides.", "By symmetry, the optical modes are 15Ag + 15Bg, seen in Raman spectra alone; and 17Au + 16Bu, seen in infrared spectra alone.", "Only a few kinds of bond are examined in naming a mode's motion, so it may also stretch others.", "The lines are at their harmonic, transverse frequencies. Stability away from Γ wasn't calculated. Intensities are areas, averaged over directions and for a mole of the formula as it's written. A relative one has the largest as 100, and is null where symmetry forbids the line. Brackets give the direction of the field that is absorbed. Only the main shares of the kinetic energy are given.", "The remaining notes are on the crystal's structure and ground state.", "Without a U, the gap in r²SCAN+rVV10 of a compound with moments on an open d shell can be several times too narrow.", "r²SCAN+rVV10 can choose the wrong magnetic order, or give one to a crystal that really has none."], "caution": "Some of these results are doubtful; see the notes after them.", "structure": {"cell": {"a": 6.124, "b": 12.239, "c": 8.991, "beta": 124.55}, "sites": [["Rb", "4e", 0.2949, 0.1745, 0.5244], ["Mn", "2a", 0, 0, 0], ["P", "4e", 0.3423, 0.5408, 0.3728], ["S", "4e", 0.0443, 0.0698, 0.7451], ["S", "4e", 0.2235, 0.6689, 0.4534], ["S", "4e", 0.4727, 0.0774, 0.2481]], "relaxed_in": "r²SCAN+rVV10", "starting_structure": "a measured one from the Crystallography Open Database"}, "values": {"infrared_active_lines": 33, "strongest_line_cm-1": 607, "its_intensity_km_per_mol": 634, "total_intensity_km_per_mol": 2761, "highest_polar_longitudinal_frequency_cm-1": 643, "lines": [{"frequency_cm-1": 35, "symmetry": "Au (∥ b)", "relative_intensity": 0, "raman_active": false, "kinetic_energy": "S 39%, Rb 34%"}, {"frequency_cm-1": 40, "symmetry": "Ag", "relative_intensity": null, "raman_active": true, "kinetic_energy": "Rb 94%"}, {"frequency_cm-1": 40, "symmetry": "Au (∥ b)", "relative_intensity": 0, "raman_active": false, "kinetic_energy": "S 52%, Mn 18%, P 17%", "motion": "shifts P₂S₆ groups"}, {"frequency_cm-1": 43, "symmetry": "Bg", "relative_intensity": null, "raman_active": true, "kinetic_energy": "S 49%, Rb 47%"}, {"frequency_cm-1": 48, "symmetry": "Au (∥ b)", "relative_intensity": 0, "raman_active": false, "kinetic_energy": "Rb 75%, S 16%"}, {"frequency_cm-1": 50, "symmetry": "Bg", "relative_intensity": null, "raman_active": true, "kinetic_energy": "Rb 64%, S 34%"}, {"frequency_cm-1": 50, "symmetry": "Ag", "relative_intensity": null, "raman_active": true, "kinetic_energy": "S 53%, Rb 42%", "motion": "turns P₂S₆ groups"}, {"frequency_cm-1": 51, "symmetry": "Bu (⊥ b)", "relative_intensity": 5, "raman_active": false, "kinetic_energy": "Rb 75%, S 16%"}, {"frequency_cm-1": 59, "symmetry": "Ag", "relative_intensity": null, "raman_active": true, "kinetic_energy": "Rb 89%"}, {"frequency_cm-1": 65, "symmetry": "Bu (⊥ b)", "relative_intensity": 2, "raman_active": false, "kinetic_energy": "Rb 41%, Mn 27%, S 26%"}, {"frequency_cm-1": 72, "symmetry": "Bg", "relative_intensity": null, "raman_active": true, "kinetic_energy": "Rb 86%"}, {"frequency_cm-1": 74, "symmetry": "Au (∥ b)", "relative_intensity": 2, "raman_active": false, "kinetic_energy": "Rb 66%, S 23%"}, {"frequency_cm-1": 77, "symmetry": "Bu (⊥ b)", "relative_intensity": 2, "raman_active": false, "kinetic_energy": "Rb 40%, Mn 31%, S 24%"}, {"frequency_cm-1": 80, "symmetry": "Bg", "relative_intensity": null, "raman_active": true, "kinetic_energy": "Rb 77%, S 21%"}, {"frequency_cm-1": 81, "symmetry": "Ag", "relative_intensity": null, "raman_active": true, "kinetic_energy": "Rb 62%, S 36%"}, {"frequency_cm-1": 84, "symmetry": "Bu (⊥ b)", "relative_intensity": 6, "raman_active": false, "kinetic_energy": "Rb 66%, S 18%"}, {"frequency_cm-1": 88, "symmetry": "Au (∥ b)", "relative_intensity": 5, "raman_active": false, "kinetic_energy": "Rb 64%, Mn 20%"}, {"frequency_cm-1": 98, "symmetry": "Au (∥ b)", "relative_intensity": 7, "raman_active": false, "kinetic_energy": "Mn 52%, S 27%"}, {"frequency_cm-1": 102, "symmetry": "Ag", "relative_intensity": null, "raman_active": true, "kinetic_energy": "S 93%", "motion": "turns P₂S₆ groups"}, {"frequency_cm-1": 105, "symmetry": "Bu (⊥ b)", "relative_intensity": 2, "raman_active": false, "kinetic_energy": "S 43%, Mn 37%, P 19%"}, {"frequency_cm-1": 109, "symmetry": "Bg", "relative_intensity": null, "raman_active": true, "kinetic_energy": "S 72%, Rb 24%", "motion": "turns P₂S₆ groups"}, {"frequency_cm-1": 119, "symmetry": "Au (∥ b)", "relative_intensity": 0, "raman_active": false, "kinetic_energy": "Mn 67%, S 18%"}, {"frequency_cm-1": 120, "symmetry": "Bu (⊥ b)", "relative_intensity": 0, "raman_active": false, "kinetic_energy": "S 91%", "motion": "bends P₂S₆ groups"}, {"frequency_cm-1": 121, "symmetry": "Bu (⊥ b)", "relative_intensity": 8, "raman_active": false, "kinetic_energy": "Mn 59%, S 23%"}, {"frequency_cm-1": 124, "symmetry": "Au (∥ b)", "relative_intensity": 0, "raman_active": false, "kinetic_energy": "S 95%", "motion": "bends P₂S₆ groups"}, {"frequency_cm-1": 124, "symmetry": "Bg", "relative_intensity": null, "raman_active": true, "kinetic_energy": "S 98%", "motion": "turns P₂S₆ groups"}, {"frequency_cm-1": 126, "symmetry": "Ag", "relative_intensity": null, "raman_active": true, "kinetic_energy": "S 89%", "motion": "turns P₂S₆ groups"}, {"frequency_cm-1": 154, "symmetry": "Au (∥ b)", "relative_intensity": 0, "raman_active": false, "kinetic_energy": "S 85%", "motion": "bends P₂S₆ groups"}, {"frequency_cm-1": 154, "symmetry": "Bu (⊥ b)", "relative_intensity": 3, "raman_active": false, "kinetic_energy": "S 86%", "motion": "bends P₂S₆ groups"}, {"frequency_cm-1": 181, "symmetry": "Ag", "relative_intensity": null, "raman_active": true, "kinetic_energy": "S 94%", "motion": "bends P₂S₆ groups"}, {"frequency_cm-1": 181, "symmetry": "Au (∥ b)", "relative_intensity": 0, "raman_active": false, "kinetic_energy": "S 89%", "motion": "bends P₂S₆ groups"}, {"frequency_cm-1": 181, "symmetry": "Bg", "relative_intensity": null, "raman_active": true, "kinetic_energy": "S 94%", "motion": "bends P₂S₆ groups"}, {"frequency_cm-1": 182, "symmetry": "Bu (⊥ b)", "relative_intensity": 6, "raman_active": false, "kinetic_energy": "S 90%", "motion": "bends P₂S₆ groups"}, {"frequency_cm-1": 183, "symmetry": "Ag", "relative_intensity": null, "raman_active": true, "kinetic_energy": "S 91%", "motion": "bends P₂S₆ groups"}, {"frequency_cm-1": 185, "symmetry": "Bg", "relative_intensity": null, "raman_active": true, "kinetic_energy": "S 92%", "motion": "bends P₂S₆ groups"}, {"frequency_cm-1": 193, "symmetry": "Bu (⊥ b)", "relative_intensity": 61, "raman_active": false, "kinetic_energy": "Mn 75%, S 20%", "motion": "stretches Mn–S"}, {"frequency_cm-1": 193, "symmetry": "Au (∥ b)", "relative_intensity": 0, "raman_active": false, "kinetic_energy": "Mn 73%, S 21%", "motion": "stretches Mn–S"}, {"frequency_cm-1": 221, "symmetry": "Au (∥ b)", "relative_intensity": 3, "raman_active": false, "kinetic_energy": "S 88%", "motion": "bends P₂S₆ groups"}, {"frequency_cm-1": 222, "symmetry": "Ag", "relative_intensity": null, "raman_active": true, "kinetic_energy": "S 91%", "motion": "bends P₂S₆ groups"}, {"frequency_cm-1": 224, "symmetry": "Bg", "relative_intensity": null, "raman_active": true, "kinetic_energy": "S 91%", "motion": "bends P₂S₆ groups"}, {"frequency_cm-1": 224, "symmetry": "Bu (⊥ b)", "relative_intensity": 1, "raman_active": false, "kinetic_energy": "S 88%", "motion": "bends P₂S₆ groups"}, {"frequency_cm-1": 247, "symmetry": "Ag", "relative_intensity": null, "raman_active": true, "kinetic_energy": "S 79%, P 21%", "motion": "bends P₂S₆ groups"}, {"frequency_cm-1": 251, "symmetry": "Bg", "relative_intensity": null, "raman_active": true, "kinetic_energy": "S 79%, P 21%", "motion": "bends P₂S₆ groups"}, {"frequency_cm-1": 260, "symmetry": "Bu (⊥ b)", "relative_intensity": 17, "raman_active": false, "kinetic_energy": "S 87%", "motion": "bends P₂S₆ groups"}, {"frequency_cm-1": 263, "symmetry": "Au (∥ b)", "relative_intensity": 0, "raman_active": false, "kinetic_energy": "S 87%", "motion": "bends P₂S₆ groups"}, {"frequency_cm-1": 277, "symmetry": "Au (∥ b)", "relative_intensity": 2, "raman_active": false, "kinetic_energy": "S 52%, P 42%", "motion": "bends P₂S₆ groups"}, {"frequency_cm-1": 280, "symmetry": "Bu (⊥ b)", "relative_intensity": 13, "raman_active": false, "kinetic_energy": "S 53%, P 42%", "motion": "bends P₂S₆ groups"}, {"frequency_cm-1": 285, "symmetry": "Bg", "relative_intensity": null, "raman_active": true, "kinetic_energy": "S 81%, P 19%", "motion": "bends P₂S₆ groups"}, {"frequency_cm-1": 287, "symmetry": "Ag", "relative_intensity": null, "raman_active": true, "kinetic_energy": "S 81%, P 19%", "motion": "bends P₂S₆ groups"}, {"frequency_cm-1": 384, "symmetry": "Bg", "relative_intensity": null, "raman_active": true, "kinetic_energy": "S 77%, P 23%", "motion": "stretches P–P"}, {"frequency_cm-1": 385, "symmetry": "Ag", "relative_intensity": null, "raman_active": true, "kinetic_energy": "S 76%, P 24%", "motion": "stretches P–P"}, {"frequency_cm-1": 450, "symmetry": "Au (∥ b)", "relative_intensity": 6, "raman_active": false, "kinetic_energy": "S 79%, P 21%", "motion": "stretches P–S symmetrically"}, {"frequency_cm-1": 450, "symmetry": "Bu (⊥ b)", "relative_intensity": 21, "raman_active": false, "kinetic_energy": "S 78%, P 21%", "motion": "stretches P–S symmetrically"}, {"frequency_cm-1": 559, "symmetry": "Bg", "relative_intensity": null, "raman_active": true, "kinetic_energy": "P 74%, S 26%", "motion": "stretches P–S symmetrically"}, {"frequency_cm-1": 560, "symmetry": "Ag", "relative_intensity": null, "raman_active": true, "kinetic_energy": "P 74%, S 26%", "motion": "stretches P–S symmetrically"}, {"frequency_cm-1": 566, "symmetry": "Ag", "relative_intensity": null, "raman_active": true, "kinetic_energy": "P 62%, S 38%", "motion": "stretches P–S antisymmetrically"}, {"frequency_cm-1": 575, "symmetry": "Bg", "relative_intensity": null, "raman_active": true, "kinetic_energy": "P 62%, S 38%", "motion": "stretches P–S antisymmetrically"}, {"frequency_cm-1": 587, "symmetry": "Au (∥ b)", "relative_intensity": 60, "raman_active": false, "kinetic_energy": "P 59%, S 40%", "motion": "stretches P–S antisymmetrically"}, {"frequency_cm-1": 588, "symmetry": "Ag", "relative_intensity": null, "raman_active": true, "kinetic_energy": "P 65%, S 35%", "motion": "stretches P–S antisymmetrically"}, {"frequency_cm-1": 593, "symmetry": "Bg", "relative_intensity": null, "raman_active": true, "kinetic_energy": "P 65%, S 35%", "motion": "stretches P–S antisymmetrically"}, {"frequency_cm-1": 596, "symmetry": "Bu (⊥ b)", "relative_intensity": 99, "raman_active": false, "kinetic_energy": "P 60%, S 39%", "motion": "stretches P–S antisymmetrically"}, {"frequency_cm-1": 607, "symmetry": "Bu (⊥ b)", "relative_intensity": 100, "raman_active": false, "kinetic_energy": "P 61%, S 39%", "motion": "stretches P–S antisymmetrically"}, {"frequency_cm-1": 612, "symmetry": "Au (∥ b)", "relative_intensity": 0, "raman_active": false, "kinetic_energy": "P 63%, S 36%", "motion": "stretches P–S antisymmetrically"}]}, "ground_state": {"method": "r²SCAN+rVV10", "program": "dft", "energy_above_hull_meV_per_atom": 0, "magnetic_order": "antiferromagnetic"}, "notes_on_the_results": {"notes": ["The second strongest line, at 596 cm⁻¹, is 99% as strong as the strongest, so a small error could make them change places.", "The Born charges, as means over directions and each element's atoms, are 1.35 for Rb, 1.97 for Mn, 2.02 for P and −1.45 for S. A line's dipole needn't follow from the mean Born charges, since their principal values run from 1.03 to 3.32 for Mn, from 0.88 to 3.39 for P and from −2.57 to −0.70 for S."]}, "run_times": {"this_property": ["r²SCAN+rVV10 finite-difference Γ-point phonons with their ground state (44 atoms, 16 k-points, spin-polarised): 13 min on 16 vCPUs (AMD EPYC).", "r²SCAN+rVV10 single point with Berry-phase polarisation, 34 runs (44 atoms, 36 k-points, spin-polarised): 29 to 95 s each on 16 vCPUs (AMD EPYC), summing to 42 min.", "HSE06 single point (44 atoms, 4 k-points, spin-polarised): 37 s on 16 vCPUs (AMD EPYC).", "HSE06 DFPT permittivity and Born charges with their ground state (44 atoms, 4 k-points, further k-points of its own for the field's response, spin-polarised): 6.2 min on 32 vCPUs (AMD EPYC).", "Together these used 18 vCPU-hours."]}}